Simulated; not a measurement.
{"formula": "Y12Fe6Bi", "space_group": "Im-3", "property": "Bader charges", "method": {"name": "r²SCAN, with Bader's analysis of the density", "program": "our DFT code", "known_error": "In our tests on over 100 crystals, our DFT code's and VASP's mean charges of an element differed by 0.01 e in the median, and by about 0.3 e at most, in perchlorates, where our DFT code's match a calculation with all the electrons."}, "notes": ["A Bader charge is not an oxidation state: in a salt it's usually smaller, and in an alloy it also counts how the atoms share the space.", "Our own script averages the atoms' charges, and gives any maximum of the density on a bond between two like atoms of a non-metal or metalloid to those atoms.", "Electrons between the atoms, as in an electride, count as an atom's unless the density has a maximum there.", "The values leave out spin–orbit coupling.", "The remaining notes are on the crystal's structure and ground state.", "r²SCAN puts the magnetic metals Cr, Fe and Co too low in energy beside many of their compounds, so one that has been made can seem unstable, most of all where that element is among its competing phases.", "r²SCAN can give a metal moments that are too large, or that the real one lacks, and can choose the wrong order."], "structure": {"cell": {"a": 9.87}, "sites": [["Y", "24g", 0, 0.196, 0.2996], ["Fe", "12e", 0.1098, 0, 0.5], ["Bi", "2a", 0, 0, 0]], "relaxed_in": "r²SCAN", "starting_structure": "a calculated one from the Alexandria database"}, "values": {"mean_charges_e": {"Y": 1.16, "Fe": -1.85, "Bi": -2.07}, "mean_basin_volumes_Å3": {"Y": 21.2, "Fe": 28.3, "Bi": 48.4}, "electrons_outside_the_atoms_per_formula_unit": 0.76}, "ground_state": {"method": "r²SCAN", "program": "our DFT code", "energy_above_hull_meV_per_atom": 98, "magnetic_order": "ferromagnetic"}, "notes_on_the_results": {"notes": ["The density has maxima away from the nuclei, whose 0.76 electrons per formula unit belong to no atom."]}, "run_times": {"this_property": ["Our DFT code, r²SCAN single point with Bader charges (19 atoms, 6×6×6 k-mesh, spin-polarised): 76 s on 16 vCPUs (Intel Xeon)."]}}